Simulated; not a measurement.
{"formula": "Hf7ZrO16", "space_group": "P-1", "property": "point defect", "of": {"defect": "F on O's site", "site": ["O", "2i", 0.2442, 0.9525, 0.3635]}, "method": {"name": "r²SCAN supercell at one k-point, searched from several starting structures in PBEsol, relaxed in VASP, given its energies by single points in our DFT code, corrected for its size, and set against HSE06's band edges", "program": "VASP 6.6.1 for the supercells' structures, with our DFT code for their energies, our DFT code for the band edges and the permittivity, and pydefect 0.10.1 for the correction", "known_error": "Twenty donors' levels were 0.15 eV from measured ones on average, but the seven deeper than 0.1 eV were 0.4 off and the worst 1.4; formation energies were 0.5 eV off for Schottky and Frenkel pairs, nearly all in halides, and a like calculation of neutral oxygen vacancies was 0.8 eV off. All those tests but the oxygen vacancies' had VASP's energies for the supercells, and not our DFT code's. The cells weren't relaxed again in our DFT code, which would usually change the energies only slightly. A capture's relaxation and emission peak are more sensitive to that."}, "notes": ["The remaining notes are on the crystal's structure and ground state.", "The gap in r²SCAN is typically 20 to 30% too narrow, by our tests."], "caution": "Some of these results are doubtful; see the notes after them.", "structure": {"cell": {"a": 8.501, "b": 8.502, "c": 9.49, "alpha": 110.88, "beta": 108.04, "gamma": 104.81}, "sites": [["Hf", "2i", 0.1248, 0.1172, 0.284], ["Hf", "2i", 0.1249, 0.6171, 0.784], ["Hf", "2i", 0.1667, 0.4087, 0.0337], ["Hf", "2i", 0.166, 0.9085, 0.5341], ["Hf", "2i", 0.3331, 0.091, 0.9659], ["Hf", "2i", 0.3327, 0.59, 0.4655], ["Hf", "2i", 0.375, 0.3833, 0.7161], ["Zr", "2i", 0.3758, 0.8832, 0.2169], ["O", "2i", 0.0886, 0.1317, 0.887], ["O", "2i", 0.0887, 0.6315, 0.387], ["O", "2i", 0.1094, 0.6458, 0.0139], ["O", "2i", 0.1103, 0.1475, 0.5154], ["O", "2i", 0.1317, 0.345, 0.2349], ["O", "2i", 0.1318, 0.8452, 0.7348], ["O", "2i", 0.2442, 0.9525, 0.3635], ["O", "2i", 0.2447, 0.4518, 0.8629], ["O", "2i", 0.2551, 0.0494, 0.1371], ["O", "2i", 0.2552, 0.5479, 0.637], ["O", "2i", 0.3667, 0.1546, 0.7648], ["O", "2i", 0.3678, 0.6529, 0.2649], ["O", "2i", 0.3896, 0.3528, 0.4847], ["O", "2i", 0.3895, 0.8528, 0.9837], ["O", "2i", 0.4098, 0.8668, 0.612], ["O", "2i", 0.4113, 0.368, 0.1122]], "relaxed_in": "r²SCAN", "starting_structure": "an ordered model of a disordered alloy, made by putting other elements into a structure from the Materials Project or the Crystallography Open Database and relaxing it with the learned potential PET-OMat"}, "values": {"host_band_gap_eV": 5.58, "stable_charges": [1, 0], "further_charges_may_be_stable": true, "transition_levels": [{"charges": "+1/0", "above_valence_band_eV": 4.87, "below_conduction_band_eV": 0.72, "kind": "electron localised at the defect"}], "formation_energy_with_fermi_level_at_valence_band_top_eV": {"+1": -4.1, "0": 0.76}, "formation_energy_with_fermi_level_in_mid_gap_eV": -1.31, "growth_for_these_energies": {"favours_the_defect": "most", "chemical_potentials_from_elements_at_0_K_eV": {"F": -4.96, "O": -5.42}, "in_equilibrium_with": ["solid ZrO₂ from the Materials Project", "solid ZrF₄ from the Materials Project", "solid ZrO (structure by analogy)"]}, "unpaired_electrons": {"+1": 0, "0": 1}, "capture_of_a_carrier": {"charge_before": 0, "captures": "hole", "zero_phonon_line_eV": 4.87, "relaxation_energy_eV": 0.83, "mean_phonon_energy_meV": 72, "huang_rhys_factor": 11.6, "classical_barrier_to_nonradiative_capture_eV": 4.91, "emission_peak_if_radiative_eV": 4.04, "emission_width_at_300_K_eV": 0.61}}, "ground_state": {"method": "r²SCAN", "program": "our DFT code", "energy_above_hull_meV_per_atom": 0, "magnetic_order": "none"}, "notes_on_the_results": {"notes": ["Charges from +1 to −1 were calculated, in a supercell of 96 atoms whose images lie 10.2 Å apart. There, at one mean-value k-point, away from Γ, VASP relaxed twelve defect structures with PBEsol, and then, with r²SCAN, the best at each charge that the defect held. A relaxation stops, often at its first step in the second functional, once it is predicted to gain under 4 meV more in the first or 8 meV in the second, and that gain is counted. One that runs out of steps may have up to 50 meV left. The size correction (after Kumagai and Oba) uses a static permittivity of 15 to 20 by axis. Of three sites it is on the one that is lowest at a charge of +1, by 0.46 and 0.47 eV in PBEsol. Its other charges were started only there, and on another site its levels may differ. Of the 16 sites that O has, only three were calculated.", "Aligned by the mean electrostatic potential, HSE06's valence-band top lies 0.69 eV below r²SCAN's, and its conduction-band bottom 0.43 eV above r²SCAN's, whose gap is 4.46 eV with the supercell's settings. These values leave out spin–orbit coupling, which hardly changes the ground state's gap. Unless it is said below, a deep level stays put while those edges move, so its depth changes by that edge's shift.", "The formation energies and levels are from single points in our DFT code with r²SCAN, at the same k-point, on the structures that VASP relaxed: the perfect cell's and the defect's at charges of +1 and 0, and also as the trapped electron distorts it. The elements' energies are our DFT code's too, as the chemical potentials are. The structures, the spins, the orbitals that decide which states count and the relaxation that follows a capture are VASP's. So are r²SCAN's own gap and band edges above, and the energy by which the perfect crystal traps a carrier, which therefore compares only roughly with the energies here.", "At the level (+1/0) the electron is localised on a single Zr (one with 1 F and 6 O neighbours). Its energy is taken from the orbital that it fills, in the distorted cell with that orbital empty, since r²SCAN would spread it out, and moves with the conduction-band bottom from r²SCAN to HSE06. It isn't known whether the defect can turn negative, since no starting structure put a second electron into the first one's distortion.", "At a charge of +1, it has 2 Hf at 2.17 to 2.27 Å, 1 Zr at 2.18 Å and 2 O at 2.47 to 2.56 Å, where O had 2 Hf at 2.04 to 2.14 Å, 1 Zr at 2.06 Å and 2 O at 2.53 to 2.58 Å. At a charge of 0 the defect has the localised electron. 64% of its orbital is on one Zr. The Zr's 6 bonds to O, of 2.05 to 2.25 Å, change by between −0.01 and +0.10 Å, and its bond to F, of 2.18 Å, lengthens by 0.03 Å.", "At a charge of 0 the defect can capture a hole from the valence-band top, which frees 4.87 eV. The atoms then move, by 1.6 amu^½ Å in mass-weighted distance, and give 0.83 eV to phonons, so the emission peaks at 4.04 eV. Of that relaxation, 0.28 eV is the correction for the cell's size, mostly for the ions' polarisation beyond it. The motion and its forces are only those within the cell. By the forces that set off that motion, the phonons' mean energy is 72 meV, and so the Huang–Rhys factor is 12. That makes the band 0.57 eV wide at half its height in the cold, and 0.61 eV at 300 K. The two states' parabolas cross 4.9 eV up, which is the classical barrier to capture without light. Any error in HSE06's gap passes into these energies. Stiff modes rule the phonons' mean energy, so the Huang–Rhys factor is a lower bound. The hole is taken from its band's edge, though by this method it first traps itself in this crystal, by 0.40 eV, which would lower the zero-phonon line by as much. In our tests in GaN, this method's emission peaks were 0.15 to 0.9 eV too low.", "At a charge of −1 the extra electrons spread widely from each of the search's usual starting structures that settled in PBEsol, whose conduction band lies too low. So four distorted starting structures were relaxed again at a k-point where that band lies 0.25 eV higher. None gave a settled structure with those electrons localised in the gap. A DX centre isn't ruled out.", "By this method an electron also traps itself in the perfect crystal, by 0.35 eV, so no more than the rest of its depth binds it to the defect.", "F₂ and O₂ are taken as no richer than at 1000 K and 1 bar, and all else is at 0 K. With the Fermi level less than 4.10 eV above the valence-band top its energy is below zero, so it would form until it had pushed the Fermi level back.", "Only the nearest neighbours are listed, so longer bonds may be left out. HSE06 often makes so wide a gap too narrow, by a few tenths of an eV or, in the widest, by over 2 eV, so levels may lie further from one edge or both than is given, and one just inside the true gap may be missed. The edges' error also passes into the formation energies of charged states, and of those with a shallow or localised carrier."]}, "run_times": {"this_property": ["Our DFT code, r²SCAN single point, 5 runs: from 41 s (96 atoms, 1 k-point) to 5.0 min (96 atoms, 1 k-point, spin-polarised) on 4 vCPUs (Intel Xeon), summing to 12 min.", "Our DFT code, HSE06 single point with band energies (48 atoms, 12 k-points, bands at 3 k-points): 4.9 min on 32 vCPUs (AMD EPYC).", "Our DFT code, r²SCAN single point with band energies, 2 runs (48 atoms, 36 k-points): 65 s (bands at 4 k-points) and 2.2 min (bands at 12 k-points) on 4 vCPUs (Intel Xeon).", "Our DFT code, r²SCAN DFPT Γ-point phonons, permittivity and Born charges with their ground state (48 atoms, 3×3×3 k-mesh, further k-points of its own for the field's response): 13 s on one H100 GPU.", "pydefect, finite-size charge corrections, 17 runs: 2 to 5 s each on 4 vCPUs, summing to 54 s.", "Its runs, timed or not, include those on the perfect crystal, and any on an element, but not those behind its hull of competing phases."]}}